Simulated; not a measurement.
{"formula": "PaTc2Ga", "space_group": "P4/mmm", "property": "optical response and colour of a metal", "method": {"name": "r²SCAN", "program": "dft", "known_error": "In our tests on 21 metals, its reflectance near 633 nm missed the measured one by 4 percentage points in the median, but by 19 to 28 in copper, TiN and AuAl₂, and in an earlier test by 38 in VN."}, "notes": ["The spectrum is that of independent particles, without local fields or spin–orbit coupling. The free electrons' damping isn't calculated, but taken as 0.1 eV. The transitions between bands are smeared by 0.1 eV, and their lifetimes, which would smooth peaks and dips, are left out.", "A reflectance is a flat surface's at normal incidence, and the colour is that of its mirror reflection in daylight. They and ε are means over polarisations. The film is free-standing and has that mean ε, and the sunlight is AM1.5G. The sphere is far smaller than the wavelength, and a value for a range is a mean over photon energy. The dip is the lowest clear local minimum from 390 to 750 nm, and its place is only rough.", "Correlation, which makes the electrons of a narrow f band heavier, is left out, so the real plasma energies are probably lower. r²SCAN misplaces the f levels of Pa, so the transitions from or to them are unreliable.", "The lowest plasmon is taken as the first energy at which ε₁ rises through zero with an ε₂ under 2, or under 5 if that zero is sharp. The strongest peak of energy loss can lie far higher. Over 8 eV ε₁ often grazes zero, so the plasmon can be many eV wide, and another zero could have counted. Its energy hasn't been tested against measurement.", "The remaining notes are on the crystal's structure and ground state.", "Few compounds of Pa have been made, so a missing competing phase is likelier than usual.", "DFT can miss strong correlation in the 5f bands of protactinium, so the real states at the Fermi level may be quite different."], "caution": "The crystal's structure or ground state is in some doubt; see the notes after the results.", "structure": {"cell": {"a": 4.374, "c": 3.517}, "sites": [["Pa", "1a", 0, 0, 0], ["Tc", "2e", 0, 0.5, 0.5], ["Ga", "1c", 0.5, 0.5, 0]], "relaxed_in": "r²SCAN", "starting_structure": "a calculated one from the Open Quantum Materials Database"}, "values": {"unscreened_plasma_energy_of_free_electrons_eV": 5.96, "least_unscreened_plasma_energy_over_polarisations_eV": 5.64, "polarisation_of_plasmon_and_onset": "along c", "lowest_plasmon_eV": 16.41, "interband_onset_eV": null, "reflectance_percent": {"450 nm": 54, "550 nm": 55, "633 nm": 51, "650 nm": 51}, "permittivity_at_633_nm": {"ε1": 9.3, "ε2": 22}, "dip_in_reflectance": {"wavelength_nm": 650, "reflectance_percent": 51}, "interband_ε2": {"0.5 eV": 53, "0.75 eV": 47, "1 eV": 27, "1.25 eV": 17, "1.5 eV": 20, "2 eV": 22, "3 eV": 23, "5 eV": 17}, "colour_CIELAB": {"L*": 78, "a*": -2, "b*": 0, "C*": 2}, "sunlight_absorbed_by_an_opaque_piece_percent": 40, "daylight_through_a_10_nm_film_percent": 17, "width_of_hyperbolic_range_eV": 0.0, "absorption_of_a_small_sphere_in_water_um2_per_um3": {"400 to 700 nm": 9.5, "700 to 1350 nm": 5.4}, "mean_interband_ε2_from_800_to_2500_nm": 31}, "ground_state": {"method": "r²SCAN", "program": "dft", "energy_above_hull_meV_per_atom": 20, "magnetic_order": "none", "kind_of_order_is_decided_in_this_method": false}, "notes_on_the_results": {"notes": ["The free electrons' plasma energy is 5.96 eV (5.6 across c and 6.6 along c). The plasmon is given for light polarised along c, where the crystal conducts best. That polarisation's ε₁ first rises through zero at 1.78 eV, but with an ε₂ of 21 that is too damped to count as a plasmon. The lowest zero that is sharp, or has little loss, is the plasmon at 16.41 eV.", "Up to 8 eV, the mean ε₂ of the transitions between bands has a local peak of 27 at 2.2 eV. For light polarised along c, the ε₂ of the transitions between bands is already over 1 at 0.3 eV, the lowest energy that is looked at, so no onset is given. A clear window, in which it stays under 1 just above the plasmon, is looked for only where the plasmon lies under 5 eV.", "The absorption of a small sphere of it in water has no strong, clear peak between 0.5 and 5 eV, but rises to 30 μm² per μm³ by 5 eV. The sphere's plasmon needs ε₁ near −3.5 and a small ε₂.", "From 1.29 eV to 1.77 eV, ε₁ is negative for one polarisation and positive for another, and that is the widest of several such stretches. But to count as hyperbolic it has to be larger in size than ε₂ in both, and no such range is 0.05 eV wide. Within that stretch it comes nearest at 1.44 eV, where ε is 7.1 + 22i across c and −9.0 + 19i along c.", "The remaining notes are on the crystal's structure and ground state.", "The magnetic order is undecided, since the lowest states are too close to rank with confidence."]}, "run_times": {"this_property": ["r²SCAN single point with independent-particle optics (4 atoms, 864 k-points, 72 bands, k·p interpolation between the k-points): 33 s on 4 vCPUs (AMD EPYC)."]}}